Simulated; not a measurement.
{"formula": "Ac2HgOsO8", "space_group": "C2/m", "property": "refractive index and optical absorption", "method": {"name": "r²SCAN by independent particles, moved to HSE06's gap, without excitons, local fields, phonons or spin–orbit coupling", "program": "dft", "known_error": "In our tests on 54 crystals with direct gaps over 1.2 eV, it missed the refractive index measured below the gap by 3% on average, while Abbe numbers were about a quarter too high, and absorption near the edge was often only half the measured."}, "notes": ["If p, d or f levels of Hg and Os form a band edge, spin–orbit coupling mixes them, which can brighten a weak or forbidden transition, though not one that parity forbids, and can shrink the spread between polarisations.", "The onsets share the error of HSE06's gap. In our tests on 13 compounds of Ru, Rh or Os without moments, to which it gave under 2.3 eV, HSE06's gap was always wider than the measured one, by 0.35 eV on average.", "Coordinates of k are in the reciprocal axes of the conventional cell.", "The remaining notes are on the crystal's structure and ground state.", "The gap in r²SCAN is typically 20 to 30% too narrow, by our tests."], "caution": "Some of these results are doubtful; see the notes after them.", "values": {"refractive_index_at_long_wavelengths": 2.51, "electronic_permittivity": 6.28, "refractive_index_at_589_nm": 3.01, "refractive_index_at_589_nm_by_polarisation": {"along b": 2.83, "at 32° from c": 2.94, "at 37° from a": 3.26}, "birefringence_at_long_wavelengths": 0.251, "birefringence_at_589_nm": 0.433, "abbe_number": null, "onset_of_direct_absorption_at_1_per_μm_eV": 2.23, "onset_above_band_gap_eV": 0.25, "onset_of_direct_absorption_at_10_per_μm_eV": 2.5, "direct_absorption_at_589_nm_per_μm": 0, "efficiency_of_an_ideal_solar_cell_0.5_μm_thick_by_direct_absorption_percent": 16.3}, "structure": {"cell": {"a": 6.649, "b": 7.22, "c": 8.046, "beta": 95.13}, "sites": [["Hg", "2a", 0, 0, 0], ["Ac", "4i", 0.4452, 0, 0.7474], ["Os", "2c", 0, 0, 0.5], ["O", "4i", 0.2644, 0, 0.4513], ["O", "4i", 0.297, 0, 0.0192], ["O", "8j", 0.0656, 0.1769, 0.6635]], "relaxed_in": "r²SCAN", "starting_structure": "a calculated one from the Alexandria database"}, "ground_state": {"method": "r²SCAN", "program": "dft", "energy_above_hull_meV_per_atom": 0, "magnetic_order": "none"}, "notes_on_the_results": {"notes": ["Every transition is moved up by 0.80 eV, which makes the least direct gap 2.11 eV, as in HSE06. The band gap in HSE06 is 1.98 eV, and without phonons nothing is absorbed between the two.", "The transition across r²SCAN's least direct gap, at the zone-boundary point k = (0, 1, 0.5), is forbidden or nearly so: its Kane energy 2|p|²/m is under 0.01 eV. The first transition at that point whose mean Kane energy is 1 eV or more lies 1.27 eV higher.", "Some polarisation reaches 1 per μm at 2.18 eV, and at 2.27 eV all of them do, a spread of 0.09 eV. The first polarisation lies at 27° from c and the last along b, 90° apart.", "Up to 9 eV, the mean ε₂, smoothed by 0.1 eV, has peaks of 10 at 3.1 eV, 1.6 at 5.5 eV and 2.4 at 6.7 eV.", "The mean index rises by 0.8204 from 656 to 486 nm, for an Abbe number of 2.5, which doesn't count, since the crystal absorbs at or near those wavelengths.", "Sunlight (AM1.5G) offers 14.9 mA/cm² above the band gap of 1.98 eV, of which a film 500 nm thick on a mirror, with no reflection at its front, absorbs 10.6 by direct transitions. With only the radiative loss of a perfect absorber with that gap, a film's efficiency would be 16.3%.", "Spin–orbit coupling, which is left out, narrows the least direct gap by 0.11 eV, and may move the onsets by as much. The absorption at 589 nm could then be much stronger."]}, "run_times": {"this_property": ["HSE06 single point with band energies (12 atoms, 96 k-points, bands at 4 k-points): 25 s on 32 vCPUs (AMD EPYC).", "r²SCAN single point with independent-particle optics, 2 runs (12 atoms, 96 k-points): 21 s (1 k-point for the optics, 46 empty bands) and 9.0 min (69 empty bands, k·p interpolation between the k-points) on 4 vCPUs (AMD EPYC).", "Together these used 51 vCPU-minutes."]}}